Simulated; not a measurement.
{"formula": "MgCd4S5", "space_group": "I-4", "property": "point defect", "of": {"defect": "Cd on Mg's site"}, "method": {"name": "r²SCAN+rVV10 supercell at one k-point, searched from several starting structures in PBEsol, corrected for its size, and set against HSE06's band edges", "program": "VASP 6.6.1, with our DFT code for the band edges and the permittivity, and pydefect 0.10.1 for the correction"}, "notes": ["Charges from +2 to −2 were calculated, in a supercell of 50 atoms whose images lie 10.9 Å apart. There, at one mean-value k-point, away from Γ, VASP relaxed 16 defect structures with PBEsol, and then, with r²SCAN+rVV10, the best at each charge that the defect held. A relaxation stops, often at its first step in the second functional, once it is predicted to gain under 4 meV more in the first or 8 meV in the second, and that gain is counted. One that runs out of steps may have up to 50 meV left. The size correction (after Kumagai and Oba) uses a static permittivity of 8.2.", "An electron that might trap itself beside it wasn't sought. Only the nearest neighbours are listed, so longer bonds may be left out. HSE06 often makes so wide a gap too narrow, by a few tenths of an eV or, in the widest, by over 2 eV, so levels may lie further from one edge or both than is given, and one just inside the true gap may be missed. The edges' error also passes into the formation energies of charged states, and of those with a shallow or localised carrier.", "The remaining notes are on the crystal's structure and ground state.", "The gap in r²SCAN+rVV10 is typically 20 to 30% too narrow, by our tests."], "structure": {"cell": {"a": 9.181, "c": 5.81}, "sites": [["Mg", "2a", 0, 0, 0], ["Cd", "8g", 0.1005, 0.2981, 0.5008], ["S", "2c", 0, 0.5, 0.25], ["S", "8g", 0.0966, 0.8053, 0.7585]], "relaxed_in": "r²SCAN+rVV10", "starting_structure": "a calculated one, made by putting other elements into a structure from the Materials Project or the Crystallography Open Database and relaxing it with the learned potential PET-OMat"}, "values": {"host_band_gap_eV": 2.58, "stable_charges": [0], "transition_levels": [], "formation_energy_with_fermi_level_at_valence_band_top_eV": {"+2": 0.5, "0": -0.05}, "formation_energy_with_fermi_level_in_mid_gap_eV": -0.05, "growth_for_these_energies": {"favours_the_defect": "most", "chemical_potentials_from_elements_at_0_K_eV": {"Cd": -1.57, "Mg": -3.4}, "in_equilibrium_with": ["the phases into which the crystal would decompose, in its place", "solid CdS from the Materials Project", "solid MgS from the Materials Project"]}}, "ground_state": {"method": "r²SCAN+rVV10", "program": "our DFT code", "energy_above_hull_meV_per_atom": 14, "magnetic_order": "none"}, "notes_on_the_results": {"notes": ["Aligned by the mean electrostatic potential, HSE06's valence-band top lies 0.38 eV below r²SCAN+rVV10's, and its conduction-band bottom 0.23 eV above r²SCAN+rVV10's, whose gap is 1.97 eV with the supercell's settings. Unless it is said below, a deep level stays put while those edges move, so its depth changes by that edge's shift.", "The defect is neutral at every Fermi level, with no level in the gap. No positive state was found to be stable in the gap (though the crossing (+2/0) lies only 0.27 eV inside the valence band).", "At a charge of 0, it has 4 S at 2.53 Å, where Mg had 4 S at 2.44 Å.", "At a charge of +2 it or the atoms near it can rearrange, but the best such structure that was found misses being stable by 0.55 eV where it comes nearest: it has 4 S at 2.42 to 2.67 Å, where Mg had 4 S at 2.44 Å, and lies 0.6 Å off the site, and 2 S atoms have moved 0.9 to 1.1 Å off their sites, and two S have formed a bond of 2.12 Å.", "These energies put the crystal 14 meV per atom above its competing phases of other formulas, which is within the functional's error, so it is taken as level with them, which narrows the chemical potentials' range or fixes them.", "When neutral it costs about nothing, so it mixes freely with the host."], "on_the_method": {"known_error": "This sort of defect wasn't checked systematically, but donors' levels deeper than 0.1 eV were 0.4 eV from measured ones on average, and anion vacancies' 0.6 eV; formation energies were 0.5 eV off for Schottky and Frenkel pairs, nearly all in halides, and a like calculation of neutral oxygen vacancies was 0.8 eV off."}}, "run_times": {"this_property": ["Our DFT code, r²SCAN single point, 2 runs (10 atoms): 8 s (45 k-points) and 16 s (160 k-points) on 4 vCPUs (AMD EPYC).", "Our DFT code, r²SCAN single point with band energies, 2 runs (10 atoms, 45 k-points): 8 s (bands at 3 k-points) and 15 s (bands at 42 k-points) on 4 vCPUs (AMD EPYC).", "Our DFT code, HSE06 single point (10 atoms, 45 k-points): 36 s on 16 vCPUs (AMD EPYC).", "Our DFT code, r²SCAN single point with band energies (10 atoms, 5×5×5 k-mesh, bands at 4 k-points): 12 s on 4 vCPUs (AMD EPYC).", "Our DFT code, r²SCAN DFPT Γ-point phonons, permittivity and Born charges with their ground state (10 atoms, 81 k-points, further k-points of its own for the field's response): 50 s on 16 vCPUs (AMD EPYC).", "pydefect, finite-size charge corrections, 13 runs: 2 to 4 s each on 4 vCPUs (AMD EPYC), summing to 31 s.", "Its runs, timed or not, include those on the perfect crystal, and any on an element, but not those behind its hull of competing phases."]}}